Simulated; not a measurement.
{"formula": "K2Pd(SCN)4", "space_group": "P2_1/c", "property": "electric field gradients and quadrupole couplings", "method": {"name": "r²SCAN", "program": "dft", "known_error": "In our tests on 74 crystals, 83 quadrupole couplings of various elements lay typically 10% from the measured ones, and within 25% four times in five, though small ones can be far off."}, "notes": ["The gradients are for atoms at rest. Vzz is the tensor's principal value of largest size. A coupling is the size of eQVzz/h, for the isotope's tabulated quadrupole moment Q (Stone, IAEA, INDC(NDS)-0833, 2021). A site's number counts its element's sites in the structure's order.", "The remaining notes are on the crystal's structure and ground state.", "The gap in r²SCAN is typically 20 to 30% too narrow, by our tests."], "caution": "Some of these results are doubtful; see the notes after them.", "structure": {"cell": {"a": 4.273, "b": 12.986, "c": 11.125, "beta": 98.12}, "sites": [["K", "4e", 0.2802, 0.1426, 0.47], ["Pd", "2a", 0, 0, 0], ["C", "4e", 0.0332, 0.5746, 0.7763], ["C", "4e", 0.2297, 0.655, 0.2951], ["N", "4e", 0.1913, 0.5648, 0.8706], ["N", "4e", 0.2947, 0.6544, 0.1966], ["S", "4e", 0.1383, 0.6627, 0.4346], ["S", "4e", 0.2154, 0.0933, 0.8496]], "relaxed_in": "r²SCAN", "starting_structure": "a measured one from the Crystallography Open Database"}, "values": {"sites": {"K": {"Vzz_1e21_V_per_m2": -1.28, "asymmetry": 0.8, "isotope": "39K", "quadrupole_coupling_size_MHz": 1.87, "highest_NQR_line_MHz": 1.03}, "Pd": {"Vzz_1e21_V_per_m2": null}, "C1": {"Vzz_1e21_V_per_m2": -3.28, "asymmetry": 0.02}, "C2": {"Vzz_1e21_V_per_m2": -3.09, "asymmetry": 0.1}, "N1": {"Vzz_1e21_V_per_m2": -5.5, "asymmetry": 0.56, "Vzz_axis": "towards a neighbouring C", "isotope": "14N", "quadrupole_coupling_size_MHz": 2.72, "highest_NQR_line_MHz": 2.41}, "N2": {"Vzz_1e21_V_per_m2": -5.97, "asymmetry": 0.48, "Vzz_axis": "towards a neighbouring C", "isotope": "14N", "quadrupole_coupling_size_MHz": 2.95, "highest_NQR_line_MHz": 2.57}, "S1": {"Vzz_1e21_V_per_m2": 21.1, "asymmetry": 0.67, "isotope": "33S", "quadrupole_coupling_size_MHz": 35.4, "highest_NQR_line_MHz": 19.0}, "S2": {"Vzz_1e21_V_per_m2": 20.8, "asymmetry": 0.85, "isotope": "33S", "quadrupole_coupling_size_MHz": 34.9, "highest_NQR_line_MHz": 19.4}}}, "ground_state": {"method": "r²SCAN", "program": "dft", "energy_above_hull_meV_per_atom": 201, "magnetic_order": "none"}, "notes_on_the_results": {"notes": ["In 10²¹ V/m², Vzz comes out as −9.99 (asymmetry 0.34) at Pd. That isn't given as a value, since it's what is left of large parts that cancel, on which our codes have disagreed.", "By Löwdin's projections, N1's p orbital along the axis of Vzz holds 1.47 electrons, and the two across it 1.20 each on average; N2's p orbital along the axis of Vzz holds 1.48 electrons, and the two across it 1.18 each on average. These counts move charge from anions to cations, so they compare only between sites with like neighbours, and to about 0.03 electron. In our tests such counts followed large changes of a gradient, but not always those of about 10%.", "Where the asymmetry is near 1, Vzz's sign and axis say little."]}, "run_times": {"this_property": ["r²SCAN single point with electric field gradients (30 atoms, 81 k-points): 16 s on 16 vCPUs (AMD EPYC).", "r²SCAN single point (30 atoms, 81 k-points): 17 s on 16 vCPUs (AMD EPYC).", "Together these used 8.8 vCPU-minutes."]}}